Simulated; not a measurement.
{"series": "Conductors on both sides of about 10 Å of melt-quenched Ta", "what_changes": "the conductor", "about": "These values are gathered from the members' own records, and the series may have further members that aren't given here. A pair of members is compared in the methods that have both. The methods disagree on it if two put it in opposite orders, each by more than any stated margin, and it's otherwise too close to tell if one is within that margin. Signs are counted likewise. A percentage is null where the mean size is within the margin. Agreement between methods doesn't show that they're right.", "quantities": [{"quantity": "the specific resistance at 300 K, in fΩ m²", "methods_and_checks": ["Landauer transmission at zero bias between perfect leads, by plane-wave DFT, with every method on one structure. The value is 1/G − (1/G₁ + 1/G₂)/2, where G₁ and G₂ are the ballistic conductances of the two leads alone. Each quenched film is another random sample. In our first ten, a film's three samples spanned a median 19% in resistance, and 5% (but up to 42%) in rigid work. So a difference of that size between members may be chance, however well the methods agree on it. This method missed its lab check. On sharp joins of 27 pairs of elemental metals, the main method differed from the resistances measured in cold, mostly sputtered multilayers by a factor of 1.8 on average, with 16 too high, and several off by over threefold. A magnet counted by a quarter of the sum of its two spins' resistances. Without the 4 pairs that mix most in those samples the mean factor was 1.6. Where two pairs' measurements differ by over 75%, it ordered them rightly 83% of the time. Through a layer of h-BN it was many orders of magnitude under the one measurement, whose transferred sheet may not have been in clean contact. We found no usable measurement for a conducting liner, a residue or a compound's join."], "members": [{"member": "Cu(111)", "note": "The film is partly ordered: in its most ordered slice of 16 heavy atoms, the strongest Bragg peak off the normal has 0.85 of a lattice's amplitude, against 0.69 for random places. Other samples, in r²SCAN: 2.33 (0.04 J/m² higher) and 2.28 (0.27 J/m² higher).", "r²SCAN": 2.3, "PBEsol": 2.09, "LAK": 2.57}, {"member": "Mo(110)", "note": "At least part of the film has crystallised: in its most ordered slice of 16 heavy atoms, the strongest Bragg peak off the normal has 0.97 of a lattice's amplitude, against 0.68 for random places. Other samples, in r²SCAN: 1.31 (0.08 J/m² higher).", "r²SCAN": 1.38, "PBEsol": 1.28, "LAK": 1.54}, {"member": "Ru(0001)", "note": "The film is disordered, apart from any layering: in its most ordered slice of 16 heavy atoms, the strongest Bragg peak off the normal has 0.77 of a lattice's amplitude, against 0.70 for random places. Other samples, in r²SCAN: 2.08 (0.17 J/m² higher) and 2.18 (0.21 J/m² higher).", "r²SCAN": 2.16, "PBEsol": 2.06, "LAK": 2.3}], "agreement": {"margin": 0.02, "all methods": {"on_each_member's_sign": {"agree": 3, "disagree": 0}, "on_each_pair's_order": {"agree": 3, "disagree": 0}}, "PBEsol against r²SCAN": {"on_each_member's_sign": {"agree": 3, "disagree": 0}, "on_each_pair's_order": {"agree": 3, "disagree": 0}, "mean_difference": -0.137, "mean_absolute_difference_as_percent_of_the_mean_size": 7.0, "mean_absolute_difference_in_changes_between_members_as_percent_of_their_mean_size": 12.0}, "LAK against r²SCAN": {"on_each_member's_sign": {"agree": 3, "disagree": 0}, "on_each_pair's_order": {"agree": 3, "disagree": 0}, "mean_difference": 0.19, "mean_absolute_difference_as_percent_of_the_mean_size": 9.8, "mean_absolute_difference_in_changes_between_members_as_percent_of_their_mean_size": 14.1}}}, {"quantity": "the least rigid work of separation that was found, in J/m²", "methods_and_checks": ["Plane-wave DFT, at 0 K, with the other methods as single points. Each quenched film is another random sample. In our first ten, a film's three samples spanned a median 19% in resistance, and 5% (but up to 42%) in rigid work. So a difference of that size between members may be chance, however well the methods agree on it. The stack is parted at the weakest rigid cut that was found, which may run through the film, along one of its faces or just inside a lead. The rigid work of separation leaves each half's atoms as they were. Works of adhesion missed our lab check, on 12 similar pairs, nearly all with Cu. Clean cells at 0 K differed from the measurements, most of which were made hot, by 99% of their size on average (10 too high)."], "members": [{"member": "Cu(111)", "note": "The film is partly ordered: in its most ordered slice of 16 heavy atoms, the strongest Bragg peak off the normal has 0.85 of a lattice's amplitude, against 0.69 for random places. The cut leaves the film whole, and tears 14 Cu from the upper lead (whose planes have 14). Other samples, in r²SCAN: 2.89 and 2.80.", "r²SCAN": 2.92, "PBEsol": 3.07, "RPBE": 2.07}, {"member": "Mo(110)", "note": "At least part of the film has crystallised: in its most ordered slice of 16 heavy atoms, the strongest Bragg peak off the normal has 0.97 of a lattice's amplitude, against 0.68 for random places. The cut leaves 22 Ta of the film below it and 23 Ta above. Other samples, in r²SCAN: 4.84.", "r²SCAN": 4.95, "PBEsol": 5.01, "RPBE": 4.28}, {"member": "Ru(0001)", "note": "The film is disordered, apart from any layering: in its most ordered slice of 16 heavy atoms, the strongest Bragg peak off the normal has 0.77 of a lattice's amplitude, against 0.70 for random places. The cut leaves the film whole, and tears 12 Ru from the upper lead (whose planes have 12). Other samples, in r²SCAN: 5.13 and 4.96.", "r²SCAN": 5.16, "PBEsol": 5.57, "RPBE": 4.35}], "agreement": {"margin": 0.05, "all methods": {"on_each_member's_sign": {"agree": 3, "disagree": 0}, "on_each_pair's_order": {"agree": 3, "disagree": 0}}, "PBEsol against r²SCAN": {"on_each_member's_sign": {"agree": 3, "disagree": 0}, "on_each_pair's_order": {"agree": 3, "disagree": 0}, "mean_difference": 0.207, "mean_absolute_difference_as_percent_of_the_mean_size": 4.8, "mean_absolute_difference_in_changes_between_members_as_percent_of_their_mean_size": 15.6}, "RPBE against r²SCAN": {"on_each_member's_sign": {"agree": 3, "disagree": 0}, "on_each_pair's_order": {"agree": 3, "disagree": 0}, "mean_difference": -0.777, "mean_absolute_difference_as_percent_of_the_mean_size": 17.9, "mean_absolute_difference_in_changes_between_members_as_percent_of_their_mean_size": 8.0}}}]}